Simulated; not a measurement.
{"formula": "Zn2Ge2As3P", "space_group": "C2", "property": "phonon spectrum", "method": {"name": "harmonic phonons by finite displacements in r²SCAN", "program": "The DFT code for the forces and phonopy 4.13 for the dynamical matrices, with our own scripts for the force constants, their interpolation and the sums", "known_error": "In our tests of r²SCAN on insulators without moments, the highest optical frequency at Γ, without any longitudinal shift, was typically 1.3% from the measured one (91 crystals) and the entropy at 298 K 1.2% (62), with nine in ten within about 6 and 4%, but one soft polar mode was 30% too low. Those tests had phonopy's usual interpolation, and not this one, which hasn't been tested against measurement. It's least sure for the softest sound waves, which it can make too stiff or too soft, and so for the displacements, above all in layers, chains or molecules."}, "notes": ["The force constants are from frozen waves at 6 distinct wavevectors, on a superlattice that is at least 11 Å across.", "The LO–TO splitting is from Born charges and ε∞ found by perturbation theory with r²SCAN.", "The optical frequencies at Γ are without the shift of the longitudinal modes.", "The sums over the modes are given whether or not the crystal survives to each temperature, and leave out anharmonicity and thermal expansion.", "An instability between the calculated wavevectors could be missed, as could a weak one to a uniform strain.", "The Debye temperature is that of a Debye spectrum with the same mean frequency, and can lie far from the usual one, which rests on the sound waves.", "Wavevectors q are in the reciprocal axes of the conventional cell."], "values": {"has_imaginary_modes": false, "highest_frequency_cm-1": 367, "optical_frequencies_at_gamma_cm-1": [80, 81, 105, 108, 114, 122, 188, 190, 210, 211, 227, 230, 234, 240, 261, 264, 272, 272, 329, 350, 359], "highest_longitudinal_frequency_at_gamma_cm-1": 367, "frequencies_at_zone_boundary_cm-1": {"q = (1/2, 1/2, 1/2)": [62, 64, 66, 68, 74, 80, 107, 111, 161, 167, 199, 202, 220, 228, 232, 236, 243, 264, 268, 271, 272, 332, 350, 361], "q = (1, 0, 0)": [68, 70, 73, 75, 82, 88, 88, 90, 133, 145, 205, 208, 228, 230, 232, 233, 253, 264, 267, 274, 279, 331, 351, 364], "q = (1, 0, 1/2)": [69, 76, 84, 88, 92, 102, 117, 117, 135, 151, 179, 184, 214, 216, 229, 236, 245, 258, 264, 273, 283, 329, 353, 365], "q = (1/2, 1/2, 0)": [71, 74, 85, 89, 90, 101, 114, 120, 138, 146, 178, 184, 214, 220, 233, 237, 245, 261, 264, 273, 276, 331, 355, 361], "q = (0, 0, 1/2)": [73, 73, 83, 88, 96, 97, 117, 119, 138, 142, 182, 182, 217, 224, 227, 240, 241, 263, 264, 272, 274, 333, 351, 362]}, "dispersion_cm-1": {"(ζ, 0, 0)": {"ζ = 0": [0, 0, 0, 80, 81, 105, 108, 114, 122, 188, 190, 210, 211, 227, 230, 234, 244, 261, 266, 272, 274, 333, 350, 363], "ζ = 1/4*": [23, 23, 36, 80, 80, 103, 105, 110, 117, 191, 194, 210, 212, 217, 234, 236, 246, 261, 266, 272, 274, 333, 350, 363], "ζ = 1/2*": [44, 44, 70, 78, 80, 96, 97, 101, 106, 191, 198, 201, 218, 221, 233, 237, 250, 262, 267, 273, 275, 332, 350, 363], "ζ = 3/4*": [60, 61, 76, 76, 87, 90, 92, 93, 109, 167, 203, 206, 224, 228, 232, 235, 252, 263, 268, 274, 278, 331, 350, 364], "ζ = 1": [68, 70, 73, 75, 82, 88, 88, 90, 133, 145, 205, 208, 228, 230, 232, 233, 253, 264, 267, 274, 279, 331, 351, 364]}, "(0, ζ, 0)": {"ζ = 0": [0, 0, 0, 80, 81, 105, 108, 114, 122, 188, 191, 210, 211, 227, 230, 237, 240, 261, 264, 272, 278, 329, 357, 359], "ζ = 1/4*": [44, 46, 67, 83, 86, 97, 106, 116, 122, 180, 182, 208, 214, 223, 226, 238, 239, 262, 262, 272, 278, 329, 356, 360], "ζ = 1/2*": [71, 75, 77, 82, 101, 106, 113, 114, 134, 163, 163, 192, 207, 227, 231, 239, 244, 260, 263, 272, 277, 331, 355, 361], "ζ = 3/4*": [72, 76, 80, 84, 85, 92, 97, 99, 140, 149, 185, 199, 216, 229, 234, 238, 253, 262, 267, 269, 278, 331, 353, 362], "ζ = 1": [68, 70, 73, 75, 82, 88, 88, 90, 133, 145, 205, 208, 228, 230, 232, 233, 253, 264, 267, 274, 279, 331, 351, 364]}, "(0, 0, ζ)": {"ζ = 0": [0, 0, 0, 80, 81, 105, 108, 114, 122, 189, 190, 210, 211, 227, 230, 234, 240, 261, 264, 272, 278, 336, 350, 361], "ζ = 1/8*": [23, 27, 40, 81, 84, 99, 106, 114, 123, 186, 189, 211, 213, 220, 232, 234, 240, 261, 265, 272, 278, 336, 350, 361], "ζ = 1/4*": [44, 52, 76, 84, 88, 94, 105, 110, 124, 177, 187, 202, 214, 224, 230, 235, 242, 261, 266, 271, 277, 334, 350, 361], "ζ = 3/8*": [61, 71, 81, 87, 96, 101, 110, 115, 122, 162, 183, 188, 216, 225, 228, 238, 242, 262, 265, 271, 275, 333, 351, 362], "ζ = 1/2": [73, 73, 83, 88, 96, 97, 117, 119, 138, 142, 182, 182, 217, 224, 227, 240, 241, 263, 264, 272, 274, 333, 351, 362]}}, "density_of_states": {"bin_width_cm-1": 20, "percent_of_modes": [0, 0, 2, 11, 12, 8, 2, 2, 4, 7, 5, 12, 5, 16, 0, 0, 4, 4, 4]}, "mean_frequency_cm-1": 193, "mean_frequency_by_element_cm-1": {"Zn": 153, "Ge": 193, "As": 183, "P": 304}, "debye_temperature_of_the_mean_frequency_K": 371, "widest_gap_cm-1": 46, "branch_groups": [{"branches": 21, "range_cm-1": [0, 283], "kinetic_energy_percent": {"As": 43, "Zn": 28, "Ge": 27}}, {"branches": 1, "range_cm-1": [329, 338], "kinetic_energy_percent": {"P": 81, "Zn": 15}}, {"branches": 2, "range_cm-1": [350, 367], "kinetic_energy_percent": {"P": 78, "Ge": 19}}], "zero_point_energy_meV_per_atom": 35.9, "vibrational_free_energy_meV_per_atom": {"50 K": 35, "100 K": 32, "200 K": 15, "298 K": -13, "600 K": -139, "1000 K": -366}, "vibrational_entropy_J_per_K_mol_atoms": {"50 K": 3.3, "100 K": 10.2, "200 K": 22.5, "298 K": 31.3, "600 K": 47.9, "1000 K": 60.5}, "isochoric_heat_capacity_J_per_K_mol_atoms": {"50 K": 6.4, "100 K": 14.0, "200 K": 20.8, "298 K": 22.9, "600 K": 24.4, "1000 K": 24.7}, "isochoric_specific_heat_at_298_K_J_per_g_K": 0.345, "mean_on_site_force_constant_N_per_m": {"Zn": 110, "Ge": 193, "As": 175, "P": 184}, "rms_displacement_along_one_axis_at_298_K_Å": {"Zn": 0.101, "Ge": 0.084, "As": 0.085, "P": 0.084}, "rms_displacement_along_one_axis_at_0_K_Å": {"Zn": 0.047, "Ge": 0.04, "As": 0.04, "P": 0.048}, "rms_displacement_by_axis_at_298_K_Å": {"Zn": {"a": 0.103, "b": 0.1, "c": 0.101}, "Ge": {"a": 0.082, "b": 0.085, "c": 0.085}, "As": {"a": 0.086, "b": 0.085, "c": 0.085}, "P": {"a": 0.083, "b": 0.085, "c": 0.085}}}, "structure": {"cell": {"a": 12.393, "b": 5.625, "c": 5.605, "beta": 116.63}, "sites": [["Zn", "4c", 0.1208, 0, 0.8612], ["Ge", "4c", 0.1236, 0.4862, 0.3786], ["As", "2a", 0, 0.7392, 0], ["As", "4c", 0.2499, 0.2404, 0.2488], ["P", "2b", 0, 0.2484, 0.5]], "relaxed_in": "r²SCAN", "starting_structure": "a calculated one from the Open Quantum Materials Database"}, "ground_state": {"method": "r²SCAN", "program": "dft", "energy_above_hull_meV_per_atom": 3, "magnetic_order": "none"}, "notes_on_the_results": {"notes": ["For the interpolation, each force constant, apart from the dipoles' part, which is summed by Ewald's method, is shared among its pair's periodic images, with weights that fall as the seventh power of their distance, and the shares are then adjusted to meet Born and Huang's conditions of rotational invariance and zero stress. That leaves the modes at the superlattice's own wavevectors as they were calculated.", "The zone's boundary is listed only where a wave doubles the cell. The softest mode there has 46% of its kinetic energy on As, 35% on Zn and 18% on Ge. Zn moves furthest.", "The dispersion's lines are in the reciprocal axes of the conventional cell, and run from Γ up to the wave that doubles the primitive cell. A point with * is interpolated, which is least sure for the lowest branches, and can make a real mode imaginary, or an imaginary one real. At ζ = 0 the longitudinal modes have their shift for that direction.", "The remaining notes are on the crystal's structure and ground state.", "At its size, the gap in r²SCAN is typically 20 to 40% too narrow, by our tests, and can be under half the real one."]}, "run_times": {"this_property": ["r²SCAN single point (8 atoms, 288 k-points): 46 s on 4 vCPUs (AMD EPYC).", "r²SCAN single point, 113 runs: from 11 s (8 atoms, 288 k-points) to 48 s (16 atoms, 144 k-points) on 16 vCPUs (AMD EPYC), summing to 51 min.", "r²SCAN DFPT permittivity and Born charges with their ground state (8 atoms, 128 k-points, 432-point k-mesh for the density and further k-points of its own for the field's response): 2.4 min on 16 vCPUs (AMD EPYC).", "phonopy, phonon spectrum and thermal properties from given force constants (8 atoms): 3 s on 4 vCPUs (AMD EPYC).", "phonopy, phonon spectrum and thermal properties from given force constants (8 atoms): 18 s on 1 vCPU (Intel Xeon).", "phonopy, phonon density of states from given force constants (8 atoms): 8 s on 1 vCPU (Intel Xeon).", "phonopy, phonon dispersion from given force constants (8 atoms): 1 s on 1 vCPU (Intel Xeon).", "Together these used 14 vCPU-hours."]}}